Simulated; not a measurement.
{"material": "amorphous SiO₂/largely crystalline HfO₂ with an oxide layer of 50% La and 50% Th", "family": "dipole layers between amorphous silica and largely crystalline hafnia", "design": {"dopant": "Th", "codopant": "La", "share": 50}, "added_cations_1e14_per_cm2": {"La": 3.63, "Th": 3.63}, "method": "Learned potentials made this structure. NEP89 quenched the two films, and PET-MAD relaxed them, and then, with every mass set to 25 u, melted the middle of the stack at 5000 K, held it at 3200 K for 4.5 ps, cooled it to 1400 K in 9 ps and then to 100 K, and relaxed it. r²SCAN at 500 eV (PAW, Γ point, dipole correction) then relaxed it for up to 12 steps, towards 0.12 eV/Å. Atoms tagged 0 stayed where the potentials put them, and those tagged 2 moved as one body. The undoped stacks' and crystalline oxides' values were calculated beforehand in the DFT code, with the same PAW files. A threshold shift is the vacuum step of a blank, which is the same stack with a layer of HfO₂, less this stack's.", "check_against_measurements": "This method missed its check: for six elements, differences between mean shifts were 0.32 V off, where 0.25 was allowed and predicting no change gives 0.44. That supports a large change's direction, and not its size. The other quantities are unchecked. No measured shift was compared for Th.", "limits": "There is no silicon channel, gate metal or fixed charge, and the layer was put at the interface by hand. The potentials have no explicit long-range electrostatics. PET-MAD's energies favour large dipoles more than r²SCAN's do, so it probably exaggerates differences between layers. The slab's free faces can set its gap. The melt's height is fixed by an assumed volume for each oxide, which the added thickness mostly repeats.", "note": "This is one small glass. Its step scatters from glass to glass by 0.6 to 1.2 V, depending on the layer, so only the mean of many is a prediction. A state's shares are as the DFT code divides it among the atoms, and another division would give other shares.", "zero_of_the_shifts": "The blank only adds HfO₂ to HfO₂, which should shift nothing, yet its vacuum step lies 0.26 ± 0.05 V from that of the stack with no layer, for an unknown cause. So the zero of these shifts is unsure by about that much, and those from the blank were mostly more negative than the measured ones.", "threshold_shift_of_all_cells_V": {"mean": -0.472, "standard_error": 0.069, "cells": 128, "mean_from_the_stack_with_no_layer": -0.207}, "r2SCAN": {"vacuum_step_hafnia_less_silica_eV": -0.834, "slab_gap_eV": 3.744, "highest_filled_state_shares": {"O": 0.94, "Si": 0.0, "Hf": 0.05, "La": 0.0, "Th": 0.0}, "lowest_empty_state_shares": {"O": 0.38, "Si": 0.03, "Hf": 0.01, "La": 0.26, "Th": 0.32}, "threshold_shift_V": -0.312, "largest_force_left_eV_per_angstrom": 0.116, "dopants": {"La": {"effective_coordination_number": 5.75, "oxygen_bond_angstrom": 2.467, "share_of_its_oxygens_on_Si": 0.59, "share_of_its_oxygens_on_Hf": 0.45}, "Th": {"effective_coordination_number": 5.55, "oxygen_bond_angstrom": 2.323, "share_of_its_oxygens_on_Si": 0.48, "share_of_its_oxygens_on_Hf": 0.52}}, "Si_O_Si_bridges": 40, "oxygens_on_one_Si": 16, "O_O_bonds": 0}, "structure_from_the_learned_potentials": {"cell_angstrom": [10.5, 10.5, 29.0], "elements": "O O O O O O O O O Si O O Si Si O Si Si Si O O O O O O O Si O O O O O Si O O O O O O O O O O Si Si Si O Si O O O Si O O O Si Si O O Si Si Si O Si O Si Si O O Si O Si Si O Hf O O Hf Hf Hf O O Hf Hf O O O O Hf O O O O Hf Hf Hf Hf Hf O O O O Hf Hf O O O Hf O Hf O O O Hf Hf O O Hf O O Hf O Hf O O O Hf Hf O O O O O O Hf O O O O O O O O O O O O O O O La La O O Th O O O O O Th Th O La Th La O", "tags": "0110111011010100010100100010011100100001110011011111110100010000010011112111221212211112112211111122211222221222112122222212122111112212221211111111111111111111111111", "positions_angstrom": [[2.528, 2.356, 7.594], [2.486, 7.738, 10.808], [9.437, 0.182, 10.347], [9.384, 2.866, 5.321], [4.493, 4.328, 12.218], [0.924, 3.506, 12.371], [9.662, 8.05, 10.106], [5.701, 1.542, 7.979], [5.648, 4.044, 9.032], [2.406, 8.54, 9.379], [9.777, 0.232, 5.591], [0.41, 6.259, 11.618], [1.121, 2.605, 8.368], [8.495, 8.885, 17.242], [4.651, 5.591, 5.052], [5.046, 5.304, 8.206], [5.757, 1.38, 6.367], [10.081, 9.5, 9.506], [10.267, 6.33, 7.407], [6.779, 8.025, 19.804], [6.161, 8.542, 7.709], [0.676, 4.146, 8.212], [5.844, 9.952, 13.77], [8.3, 8.687, 6.04], [2.06, 7.514, 8.192], [2.782, 2.344, 5.976], [8.322, 6.104, 14.356], [6.246, 7.569, 5.266], [6.214, 5.723, 7.174], [7.334, 0.453, 11.738], [1.208, 9.622, 9.485], [9.543, 6.595, 10.776], [2.756, 3.814, 5.288], [6.211, 10.37, 5.892], [5.357, 2.272, 10.795], [10.495, 1.789, 7.527], [9.468, 9.701, 8.046], [2.093, 6.323, 5.882], [4.251, 1.66, 5.753], [3.885, 9.103, 9.032], [1.11, 2.199, 9.953], [5.966, 8.3, 10.496], [6.706, 8.83, 6.212], [8.045, 3.649, 5.908], [1.596, 7.294, 12.172], [7.596, 2.076, 9.604], [3.29, 5.213, 5.87], [6.08, 7.114, 13.429], [0.777, 0.879, 12.425], [4.76, 6.624, 9.091], [5.576, 3.082, 12.256], [5.062, 2.237, 13.524], [9.362, 2.39, 11.497], [8.304, 6.431, 11.842], [1.117, 7.121, 6.921], [8.35, 1.282, 10.796], [1.428, 1.684, 5.327], [7.371, 4.934, 5.08], [9.78, 4.975, 8.173], [0.564, 2.177, 11.518], [6.162, 5.963, 5.569], [6.855, 2.518, 5.931], [9.676, 9.382, 6.475], [8.59, 4.231, 7.348], [10.389, 1.69, 5.895], [5.31, 8.265, 9.063], [3.717, 4.89, 7.4], [0.492, 8.458, 6.23], [7.327, 10.148, 13.162], [9.3, 5.426, 9.666], [6.024, 2.457, 9.324], [7.692, 7.129, 13.254], [3.618, 9.235, 23.948], [4.062, 3.348, 17.396], [2.305, 2.12, 17.846], [4.328, 10.05, 16.436], [1.87, 2.834, 23.518], [1.87, 8.083, 23.516], [3.361, 6.468, 17.409], [7.121, 6.794, 23.885], [3.679, 5.608, 20.38], [3.619, 5.419, 22.418], [5.37, 8.082, 23.517], [3.37, 10.49, 20.294], [8.803, 9.606, 18.713], [8.557, 7.301, 17.771], [7.5, 5.581, 20.142], [0.123, 0.169, 22.417], [1.806, 6.886, 18.755], [2.294, 10.077, 14.712], [0.117, 3.984, 23.942], [5.368, 9.549, 22.129], [2.449, 0.568, 16.533], [1.996, 1.545, 19.741], [5.574, 2.528, 19.974], [1.957, 8.711, 19.711], [9.173, 4.0, 19.506], [0.446, 4.052, 14.99], [0.12, 6.795, 23.884], [3.621, 1.544, 23.891], [1.87, 4.298, 22.126], [10.066, 2.952, 16.426], [5.539, 6.312, 19.696], [8.872, 9.553, 22.125], [1.872, 1.572, 21.936], [8.873, 6.824, 21.93], [8.87, 2.832, 23.511], [0.12, 9.236, 23.942], [8.833, 0.883, 19.698], [7.117, 3.983, 23.938], [5.366, 1.57, 21.93], [7.121, 1.543, 23.882], [8.839, 7.473, 19.828], [1.818, 5.046, 19.787], [5.37, 6.821, 21.933], [0.632, 3.297, 19.809], [5.368, 2.833, 23.512], [8.869, 4.301, 22.123], [8.875, 1.573, 21.929], [0.119, 5.418, 22.416], [1.872, 6.82, 21.933], [7.12, 0.167, 22.416], [9.522, 9.161, 16.042], [3.62, 3.986, 23.944], [5.446, 4.268, 18.94], [7.119, 5.418, 22.416], [3.62, 0.168, 22.422], [3.52, 2.836, 20.084], [6.968, 9.396, 16.927], [5.938, 3.48, 16.411], [0.082, 8.318, 20.194], [3.609, 2.14, 15.756], [1.872, 9.547, 22.124], [8.871, 8.085, 23.513], [7.649, 2.788, 19.971], [3.619, 6.793, 23.888], [0.12, 1.544, 23.888], [5.367, 4.3, 22.122], [9.195, 4.53, 17.615], [7.12, 9.234, 23.942], [0.219, 0.51, 20.337], [5.22, 1.551, 18.28], [10.31, 5.627, 20.227], [0.555, 1.254, 15.831], [6.89, 0.356, 20.262], [3.743, 4.926, 15.971], [5.411, 6.552, 17.654], [2.568, 4.643, 18.037], [0.827, 8.458, 12.913], [7.214, 5.332, 16.546], [6.129, 1.451, 15.465], [8.222, 0.569, 14.144], [9.396, 2.045, 18.222], [5.505, 9.655, 18.745], [1.876, 10.034, 18.231], [8.17, 8.703, 13.143], [4.009, 7.993, 19.175], [2.908, 7.625, 15.959], [7.106, 3.636, 12.5], [10.475, 10.106, 14.204], [9.224, 4.101, 13.356], [8.496, 3.122, 15.253], [4.801, 6.491, 11.611], [4.049, 8.761, 14.606], [2.894, 3.804, 14.114], [2.834, 6.689, 13.041]]}, "structure_after_r2SCAN": {"cell_angstrom": [10.5, 10.5, 29.0], "elements": "O O O O O O O O O Si O O Si Si O Si Si Si O O O O O O O Si O O O O O Si O O O O O O O O O O Si Si Si O Si O O O Si O O O Si Si O O Si Si Si O Si O Si Si O O Si O Si Si O Hf O O Hf Hf Hf O O Hf Hf O O O O Hf O O O O Hf Hf Hf Hf Hf O O O O Hf Hf O O O Hf O Hf O O O Hf Hf O O Hf O O Hf O Hf O O O Hf Hf O O O O O O Hf O O O O O O O O O O O O O O O La La O O Th O O O O O Th Th O La Th La O", "tags": "0110111011010100010100100010011100100001110011011111110100010000010011112111221212211112112211111122211222221222112122222212122111112212221211111111111111111111111111", "positions_angstrom": [[2.528, 2.356, 7.594], [2.486, 7.714, 10.791], [9.52, 0.278, 10.278], [9.384, 2.866, 5.321], [4.67, 4.35, 12.108], [1.057, 3.552, 12.294], [9.706, 8.112, 10.089], [5.701, 1.542, 7.979], [5.661, 4.045, 9.007], [2.419, 8.54, 9.376], [9.777, 0.232, 5.591], [0.307, 6.296, 11.641], [1.121, 2.605, 8.368], [8.644, 9.246, 17.107], [4.651, 5.591, 5.052], [5.046, 5.304, 8.206], [5.757, 1.38, 6.367], [10.13, 9.556, 9.487], [10.267, 6.33, 7.407], [6.932, 8.439, 19.614], [6.161, 8.542, 7.709], [0.676, 4.146, 8.212], [6.134, 10.182, 13.804], [8.3, 8.687, 6.04], [2.06, 7.514, 8.192], [2.782, 2.344, 5.976], [8.416, 6.282, 14.233], [6.246, 7.569, 5.266], [6.214, 5.723, 7.174], [7.44, 0.57, 11.656], [1.251, 9.654, 9.452], [9.49, 6.664, 10.727], [2.756, 3.814, 5.288], [6.211, 10.37, 5.892], [5.444, 2.244, 10.759], [10.495, 1.789, 7.527], [9.468, 9.701, 8.046], [2.093, 6.323, 5.882], [4.251, 1.66, 5.753], [3.889, 9.104, 9.016], [1.223, 2.21, 9.916], [5.971, 8.348, 10.486], [6.706, 8.83, 6.212], [8.045, 3.649, 5.908], [1.625, 7.199, 12.152], [7.677, 2.165, 9.517], [3.29, 5.213, 5.87], [6.133, 7.325, 13.388], [0.914, 0.898, 12.281], [4.784, 6.63, 9.091], [5.727, 3.088, 12.188], [5.231, 2.265, 13.46], [9.493, 2.49, 11.392], [8.201, 6.565, 11.722], [1.117, 7.121, 6.921], [8.453, 1.4, 10.718], [1.428, 1.684, 5.327], [7.371, 4.934, 5.08], [9.78, 4.975, 8.173], [0.673, 2.229, 11.46], [6.162, 5.963, 5.569], [6.855, 2.518, 5.931], [9.676, 9.382, 6.475], [8.59, 4.231, 7.348], [10.389, 1.69, 5.895], [5.312, 8.277, 9.062], [3.717, 4.89, 7.4], [0.492, 8.458, 6.23], [7.568, 10.331, 13.102], [9.279, 5.466, 9.644], [6.077, 2.471, 9.294], [7.737, 7.3, 13.165], [3.805, 9.676, 23.728], [4.191, 3.711, 17.251], [2.257, 2.56, 17.584], [4.474, 10.354, 16.312], [2.056, 3.275, 23.298], [2.057, 8.524, 23.295], [3.506, 6.827, 17.148], [7.308, 7.235, 23.664], [3.855, 5.988, 20.164], [3.805, 5.86, 22.197], [5.556, 8.523, 23.296], [3.575, 10.938, 20.09], [8.988, 9.945, 18.579], [8.649, 7.66, 17.604], [7.685, 5.994, 19.944], [0.31, 0.61, 22.197], [1.986, 7.31, 18.542], [2.491, 10.463, 14.546], [0.304, 4.425, 23.721], [5.555, 9.99, 21.908], [2.593, 0.948, 16.352], [2.137, 1.953, 19.494], [5.797, 2.924, 19.742], [2.133, 9.106, 19.552], [9.365, 4.418, 19.35], [0.595, 4.352, 14.816], [0.307, 7.236, 23.664], [3.808, 1.985, 23.67], [2.057, 4.739, 21.906], [10.314, 3.241, 16.309], [5.696, 6.73, 19.482], [9.059, 9.994, 21.904], [2.059, 2.013, 21.716], [9.06, 7.265, 21.71], [9.056, 3.273, 23.291], [0.307, 9.677, 23.722], [9.015, 1.255, 19.512], [7.304, 4.424, 23.717], [5.553, 2.011, 21.71], [7.308, 1.984, 23.661], [9.009, 7.882, 19.641], [1.986, 5.485, 19.568], [5.556, 7.262, 21.712], [0.809, 3.716, 19.637], [5.555, 3.274, 23.291], [9.056, 4.742, 21.903], [9.062, 2.014, 21.708], [0.306, 5.859, 22.196], [2.059, 7.261, 21.712], [7.307, 0.608, 22.195], [9.738, 9.435, 15.961], [3.806, 4.426, 23.723], [5.672, 4.686, 18.708], [7.306, 5.859, 22.196], [3.806, 0.608, 22.201], [3.715, 3.231, 19.682], [7.173, 9.88, 16.775], [6.089, 3.813, 16.232], [0.27, 8.72, 20.025], [3.793, 2.458, 15.663], [2.059, 9.988, 21.904], [9.058, 8.526, 23.292], [7.839, 3.194, 19.745], [3.806, 7.234, 23.668], [0.307, 1.984, 23.667], [5.554, 4.74, 21.901], [9.413, 4.858, 17.45], [7.307, 9.675, 23.721], [0.408, 0.908, 20.135], [5.429, 1.93, 18.058], [10.479, 6.062, 20.019], [0.707, 1.534, 15.606], [7.05, 0.793, 20.052], [3.92, 5.249, 15.814], [5.541, 7.002, 17.437], [2.684, 5.044, 17.826], [1.104, 8.425, 12.993], [7.345, 5.618, 16.448], [6.396, 1.738, 15.431], [8.543, 0.764, 13.974], [9.591, 2.343, 18.032], [5.627, 10.041, 18.58], [2.072, 10.46, 18.083], [8.316, 8.838, 13.052], [4.178, 8.387, 19.077], [3.022, 7.918, 15.665], [7.253, 3.651, 12.377], [10.701, 10.235, 14.111], [9.36, 4.25, 13.25], [8.698, 3.314, 15.173], [4.86, 6.511, 11.607], [4.24, 9.161, 14.448], [2.977, 4.043, 13.962], [2.779, 6.319, 12.859]]}, "run_times": ["melt and quench of 2 cells with the learned potential PET-MAD, 64 runs (166 atoms): 2,621 to 6,286 s each on 4 vCPUs (AMD EPYC, Intel Xeon).", "r²SCAN relaxation, 128 runs (166 atoms): 142 to 2,035 s each on 16 vCPUs (AMD EPYC, Intel Xeon).", "HSE06 single point, 4 runs (166 atoms): 445 to 639 s each on 16 vCPUs (AMD EPYC)."]}